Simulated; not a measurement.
{"formula": "PrRuGe", "space_group": "P4/nmm", "property": "plasma frequency and Fermi velocity", "method": {"name": "r²SCAN", "program": "Our DFT code and BoltzTraP2 26.3.1", "known_error": "In our tests on 28 metals, its plasma frequencies missed the measured ones by 13% in the median and were mostly too high, most of all in the magnets Fe and FeSn, at 1.7 and 2.6 times the measured."}, "notes": ["BoltzTraP2 interpolated the bands from 160 irreducible k-points. The sums over the Fermi surface are at 300 K, without spin–orbit coupling. The plasma frequency is Drude's, unscreened. All electrons are taken to have one mean free path λ, which isn't calculated. Correlations that make electrons heavier are left out.", "The remaining notes are on the crystal's structure and ground state.", "Pr is calculated as trivalent, with its 4f electrons held in the core, so their moment and levels are left out. Its PAW file is pslibrary's, regenerated with an added f projector that was set by agreement with VASP."], "caution": "The crystal's structure or ground state is in some doubt; see the notes after the results.", "structure": {"origin_choice": 2, "cell": {"a": 4.312, "c": 6.959}, "sites": [["Pr", "2c", 0.25, 0.25, 0.3123], ["Ru", "2a", 0.75, 0.25, 0], ["Ge", "2c", 0.25, 0.25, 0.8144]], "relaxed_in": "r²SCAN", "starting_structure": "a calculated one from the Materials Project"}, "values": {"plasma_frequency_eV": 3.25, "rms_fermi_velocity_1e5_m_per_s": 3.45, "resistivity_times_mean_free_path_1e-16_ohm_m2": 16.9, "lowest_plasma_frequency_eV": 3.14, "highest_plasma_frequency_eV": 3.46, "resistivity_times_mean_free_path_along_best_axis_1e-16_ohm_m2": 15.6, "resistivity_times_mean_free_path_along_worst_axis_1e-16_ohm_m2": 17.7}, "ground_state": {"method": "r²SCAN", "program": "our DFT code", "energy_above_hull_meV_per_atom": 0, "magnetic_order_without_4f_moments": "none"}, "notes_on_the_results": {"notes": ["The plasma frequency is 3.14 eV in the ab plane and 3.46 along c, with a root mean square of 3.25. On their own k-mesh, these sums have 0.73 states per eV and atom at the Fermi level.", "The resistivity times λ is 17.7 × 10⁻¹⁶ Ω m² in the ab plane and 15.6 along c, with a harmonic mean of 16.9.", "The remaining notes are on the crystal's structure and ground state.", "Learned potentials relaxed some other structures of this formula and put them higher, and DFT didn't calculate them, so one may still be lower."]}, "run_times": {"this_property": ["Our DFT code, r²SCAN single point with band energies, 2 runs (6 atoms, 384 k-points): 13 s (bands at 72 k-points) and 24 s (bands at 160 k-points) on 4 vCPUs (AMD EPYC).", "Our DFT code, r²SCAN single point with band energies (6 atoms, 384 k-points, bands at 320 k-points): 15 s on 16 vCPUs (Intel Xeon).", "BoltzTraP2, band interpolation and Boltzmann transport, 2 runs (6 atoms, 8 bands): 5 s (72 irreducible k-points) and 5 s (160 irreducible k-points) on 4 vCPUs (AMD EPYC).", "Together these used 7.1 vCPU-minutes."]}}